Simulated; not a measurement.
{"material": "amorphous Si₆₀Ca₄₀ oxynitride with 19% N", "family": "silicate glasses and oxynitrides", "design": {"base": "Si", "second": "Ca", "second_percent": 40, "third": null, "third_percent": 0, "fourth": null, "fourth_percent": 0, "nitrogen": 19}, "nominal_atomic_percent": {"Ca": 16.25, "N": 11.28, "O": 48.09, "Si": 24.38}, "method": "The learned potential PET-MAD-S 1.6 cooled 6 melts of about 100 atoms (starting temperature 3600 to 4300 K) at 80 to 94 K/ps, with its pressure corrected to DFT's, to 45% of their starting temperature, and then to 300 K in a few ps. r²SCAN+rVV10 then relaxed each glass's atoms and volume at 0 K. Springs kept the hot anions from pairing. So fast a quench leaves more disorder than a real glass has, and the composition may really crystallise or unmix. VASP then calculated the cells in r²SCAN+rVV10 at one k-point, without spin. A cell counts as relaxed if no force is over 0.15 eV/Å. A learned potential proposes how the ions follow a strain or a field, and directions in which it slides are pinned. That can leave one cell's modulus a fifth too high. The moduli are Voigt's averages, an upper bound. Neighbours are counted within 1.32 times the cation's usual distance to its three nearest anions, and their means are over the cations. The mean bond length averages each kind of bond's median. The formation energy is from the elements' crystals and molecules, whose runs had their own cutoff and k-meshes, with no correction. The electrons' responses are plain r²SCAN's. The spectrum is of independent electrons on a finer mesh, with the empty bands raised by HSE06's shift. Tauc's line is fitted where α is 30,000 to 200,000 per cm, and no gap is given where it ends well below the cells' lowest transitions. The index is at 633 nm, from ε∞ in a finite field, with that spectrum's dispersion.", "check_against_measurements": {"summary": "Against measurements on dense films and bulk glasses of oxides and oxynitrides, this method's mean error, and its root-mean-square error in a change, were: density 1% low and 5% (45 cases); Young's modulus 18% low and 21% (29 cases); index 1% high and 3% (34 cases); dielectric constant κ 3% low and 37% (76 cases); Tauc gap 13% low and 23% (31 cases, and 1 with no value). Over amorphous materials of all sorts, they were 1% high and 2% for 50 bond lengths, and 1% high and 13% for 53 coordination numbers. No formation energy or thermal conductivity was compared.", "properties": {"density": {"bar": "met", "least_change_taken_as_resolved": "12%"}, "Young's modulus": {"bar": "missed, with an error in a change of 21% (23% among films), against a bar of 11% and 64% for predicting no change", "least_change_taken_as_resolved": "26%"}, "refractive index": {"bar": "missed, with an error in a change of 4.1% among films, against a bar of 3.5% and 19% for predicting no change", "least_change_taken_as_resolved": "7%"}, "dielectric constant κ": {"bar": "missed, with an error in a change of 37% (45% among films), against a bar of 15% and 90% for predicting no change", "least_change_taken_as_resolved": "57%"}, "Tauc gap": {"bar": "missed, with an error in a change of 23%, against a bar of 9% and 39% for predicting no change", "least_change_taken_as_resolved": "26%"}, "mean bond length": {"bar": "missed, with an error in a change of 2.7% among films, against a bar of 2% and 22% for predicting no change", "least_change_taken_as_resolved": "4%"}, "mean coordination number": {"bar": "missed, with an error in a change of 13% (15% among films), against a bar of 10% and 69% for predicting no change", "least_change_taken_as_resolved": "17%"}}}, "density_g_per_cm3": {"mean": 2.809, "standard_error": 0.018, "cells": 6}, "youngs_modulus_gpa": {"mean": 84.725, "standard_error": 3.427, "cells": 6}, "refractive_index": {"mean": 1.704, "standard_error": 0.003, "cells": 4}, "static_dielectric_constant": {"mean": 8.832, "standard_error": 0.236, "cells": 4}, "tauc_gap_ev": {"mean": 5.566, "standard_error": 0.15, "cells": 4}, "mean_coordination": {"mean": 4.873, "standard_error": 0.054, "cells": 6}, "mean_bond_length_angstrom": {"mean": 2.044, "standard_error": 0.009, "cells": 6}, "formation_energy_ev_per_atom": {"mean": -2.778, "standard_error": 0.015, "cells": 6}, "reuss_lower_bound_on_youngs_modulus_gpa": 76.299, "neighbours": {"Ca": {"N": {"number": 0.959, "median_distance_angstrom": 2.51}, "O": {"number": 5.224, "median_distance_angstrom": 2.399}}, "N": {"Ca": {"number": 1.382, "median_distance_angstrom": 2.51}, "Si": {"number": 2.265, "median_distance_angstrom": 1.705}}, "O": {"Ca": {"number": 1.766, "median_distance_angstrom": 2.399}, "Si": {"number": 1.497, "median_distance_angstrom": 1.646}}, "Si": {"N": {"number": 1.048, "median_distance_angstrom": 1.705}, "O": {"number": 2.952, "median_distance_angstrom": 1.646}}}, "spectrum": {"note": "Near and below the gap it includes the defect states that so fast a quench leaves.", "photon_energy_ev": [4.6, 5.1, 5.6, 6.1, 6.6, 7.1, 7.6, 8.1, 8.6], "epsilon_2": [0.003, 0.012, 0.055, 0.138, 0.333, 0.679, 1.098, 1.618, 2.13]}, "notes_on_the_results": {"remarks": ["HSE06's highest filled and lowest empty levels at Γ, which may be a defect's, lie 4.12, 5.06, 4.70, 4.57 eV apart in the cells. It puts the six levels on each side of the gap 1.06 eV further apart, on average, than r²SCAN does.", "Tauc's line is fitted to the cells' mean r²SCAN spectrum of independent electrons, raised by that much, where α is 30,000 to 200,000 cm⁻¹. α first reaches 10,000 cm⁻¹ at 5.75 eV and 100,000 cm⁻¹ at 7.00 eV.", "The cells' own indices are 1.698, 1.702, 1.712, 1.706, and those cells' mean density is 2.824 g/cm³."]}, "run_times": ["melt and quench on the learned potential PET-MAD-S 1.6 (with VASP's single points, to correct its pressure), 6 runs (94 to 106 atoms): 3,851 to 8,976 s each on 4 vCPUs (AMD EPYC, Intel Xeon).", "r²SCAN+rVV10 relaxation in VASP, 6 runs (94 to 106 atoms): 440 to 2,496 s each on 16 vCPUs (AMD EPYC).", "r²SCAN response to a field in VASP, 4 runs (96 to 106 atoms): 1,685 to 2,084 s each on 16 vCPUs (AMD EPYC).", "r²SCAN+rVV10 force constants in VASP, 4 runs (96 to 106 atoms): 563 to 932 s each on 16 vCPUs (AMD EPYC).", "r²SCAN+rVV10 elastic constants in VASP, 6 runs (94 to 106 atoms): 946 to 1,177 s each on 16 vCPUs (AMD EPYC).", "HSE06 levels in VASP, 4 runs (96 to 106 atoms): 185 to 229 s each on 16 vCPUs (AMD EPYC).", "r²SCAN optical spectrum in VASP, 4 runs (96 to 106 atoms): 679 to 924 s each on 16 vCPUs (AMD EPYC)."]}